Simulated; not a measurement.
{"material": "amorphous C₄₇Si₄₆H₇ at 2.418 g/cm³", "nominal_atomic_percent": {"C": 47.0, "H": 7.0, "Si": 46.0}, "how_its_cells_were_made": "Learned potentials (NEPs) cooled 6 melts of about 105 atoms (starting temperature 3400 to 3900 K) at 7.7 to 140 K/ps, at the stated density. Of several coolings of each, the amorphous one of lowest energy was annealed by the learned potential PET-MAD. The amorphous ones were 6 from the NEP fitted to PBEsol. VASP, in r²SCAN+rVV10 without spin, then relaxed each glass's atoms at 0 K. Springs hindered gas molecules from forming while it was hot. The density is an input. So fast a quench leaves far more dangling bonds than a real film has, and the composition may really crystallise or unmix.", "cells": 6, "density": {"method": "It's an input.", "g_per_cm3": 2.42}, "pressure": {"method": "The static pressure at that density, in r²SCAN+rVV10 by our DFT code.", "known_error": "It was within 1.5 GPa of VASP's in 19 films. It depends on the quench, and isn't a prediction of a deposited film's stress.", "caution": "Some of these results are doubtful; see the notes after them.", "gpa": -10.6, "notes_on_the_results": {"caution": ["At this density the quenched network is strongly stretched, so the values below aren't those of a film that is free of stress."]}}, "thermal_conductivity": {"method": "Calculated by the harmonic theory of Allen and Feldman, in r²SCAN+rVV10 without spin, by our plane-wave PAW DFT code. That relaxed each cell's atoms again at its volume, to 0.003 eV/Å, and found its force constants by perturbation theory, at 500 eV and the k-point (¼, ¼, ¼). They were interpolated to 4×4×4 wavevectors, with the long-ranged forces of the Born charges. Those forces are left out in cells 1, 3 and 5, where the filled and empty levels at that k-point, which may be a defect's, lie within 0.5 eV, and the levels there are smeared by 0.05 eV. A mode's diffusivity sums its couplings to the others by the heat flux, and we gave that sum's delta function a Gaussian's standard deviation of 1.6 to 1.7 meV, which is four spacings of the lower half of the modes. The modes have Bose–Einstein statistics, and the structure is frozen at every temperature. Anharmonicity, the long free paths of sound waves, any electrons' heat and a film's interfaces are left out.", "known_error": "It failed its check, and can read far too low. For 17 films of silicon nitride, silicon and carbon at room temperature, it gave a median 0.7 of the measured value, and 0.4 to 1.0 for eight in ten. It told them apart no better than one constant does. Hydrogenated silicon came out at a third of the measured value, and a bulk diamond-like carbon at under a tenth. Three carbon films read 0.8 to 1.5 at room temperature, and 0.4 to 0.9 at 100 K.", "numerical_tests": "In tests on ten networks' cells, more k-points moved the value at 300 K by 1% or less, and the Born charges' forces by up to 3%. Twice the atoms raised silicon's by 11%. VASP's force constants, with our own sum, agreed within about 1% in one cell.", "cautions": ["Some of these results are doubtful; see the notes after them."], "at_300_k_w_per_m_k": 1.11, "its_standard_error_over_the_cells": 0.02, "by_cell_at_300_k_w_per_m_k": {"1": 1.13, "2": 1.07, "3": 1.05, "4": 1.15, "5": 1.12, "6": 1.14}, "thermal_diffusivity_at_300_k_mm2_per_s": 0.581, "by_temperature_w_per_m_k": {"100 K": 0.455, "150 K": 0.714, "200 K": 0.897, "250 K": 1.02, "300 K": 1.11, "400 K": 1.22, "500 K": 1.28, "600 K": 1.31}, "notes_on_the_results": {"cautions": ["In cells 2, 5 and 6, halving or doubling the Gaussian changes the value at 300 K by 10 to 11%.", "In every cell, halving or doubling the Gaussian changes the value at 100 K by 19 to 24%."]}}, "minimum_thermal_conductivity": {"method": "Cahill and Pohl's formula, for comparison, with the speeds of sound from Voigt's averages of VASP's r²SCAN+rVV10 elastic constants. For those a learned potential proposed how the ions follow a strain.", "known_error": "For 17 films, the value at 300 K was a median 0.75 of the measured one, and 0.55 to 1.5 for eight in ten. It told them apart no better than one constant does.", "longitudinal_and_transverse_speeds_km_per_s": [9.38, 6.07], "at_300_k_w_per_m_k": 1.5, "at_high_temperature_w_per_m_k": 2.2}, "thermodynamics": {"method": "Our harmonic sums over the same r²SCAN+rVV10 modes of our DFT code, at constant volume.", "known_error": "They weren't checked against measurements. They leave out anharmonicity, expansion, the glass transition and the configurational entropy.", "heat_capacity_j_per_g_k": {"100 K": 0.179, "150 K": 0.358, "200 K": 0.528, "250 K": 0.673, "300 K": 0.79, "400 K": 0.956, "500 K": 1.06, "600 K": 1.13}, "vibrational_entropy_at_300_k_j_per_k_and_mole_of_atoms": 10.7, "zero_point_energy_mev_per_atom": 108.0}, "vibrations": {"method": "Our sums over the same harmonic r²SCAN+rVV10 modes and Allen–Feldman diffusivities of our DFT code, with the cells pooled. A participation ratio is 1 where all atoms share a mode's energy equally.", "known_error": "They weren't checked against measurements. In four cells of various glasses, VASP's wavenumbers agreed within about 5 cm⁻¹ (root mean square). So small a cell describes the lowest band poorly, and overstates a localised mode's participation ratio.", "columns": ["per cent of the modes", "their mean diffusivity in mm²/s", "per cent of the conductivity at 300 K", "their mean participation ratio at Γ", "per cent of the infrared intensity at Γ, by the Born charges of cells 2, 4 and 6"], "by_wavenumber_per_cm": {"0 to 100": [0.7, 4.311, 8.8, 0.03, 0.1], "100 to 200": [5.9, 1.314, 21.6, 0.33, 0.5], "200 to 300": [13.7, 0.743, 26.3, 0.39, 1.2], "300 to 400": [15.2, 0.644, 22.8, 0.39, 2.4], "400 to 500": [11.4, 0.48, 11.1, 0.4, 2.9], "500 to 600": [11.1, 0.216, 4.1, 0.31, 8.2], "600 to 700": [11.9, 0.146, 2.4, 0.23, 27.4], "700 to 800": [12.2, 0.141, 1.9, 0.2, 31.7], "800 to 900": [9.2, 0.114, 0.9, 0.13, 13.9], "900 to 1000": [4.4, 0.043, 0.1, 0.05, 7.3], "1000 to 1100": [1.6, 0.022, 0.0, 0.02, 3.1], "1100 to 1200": [0.2, 0.001, 0.0, 0.01, 0.0], "1300 to 1400": [0.1, 0.0, 0.0, 0.02, 0.0], "2000 to 2100": [0.2, 0.001, 0.0, 0.01, 0.5], "2100 to 2200": [0.6, 0.0, 0.0, 0.01, 0.5], "2200 to 2300": [0.1, 0.0, 0.0, 0.01, 0.2], "2300 to 2400": [0.1, 0.0, 0.0, 0.01, 0.0], "2800 to 2900": [0.1, 0.0, 0.0, 0.01, 0.0], "2900 to 3000": [0.6, 0.0, 0.0, 0.01, 0.1], "3000 to 3100": [0.6, 0.0, 0.0, 0.01, 0.0]}}, "dielectric_response": {"method": "Perturbation theory in r²SCAN+rVV10 by our DFT code, on a shifted 2×2×2 mesh, with the ions' part from the harmonic modes at Γ. One soft mode can dominate that part in a cell, so these are medians over cells 2, 4 and 6.", "known_error": "These weren't checked against measurements, and defect levels in a quenched cell's gap can inflate them. In 16 cells the electronic constant was a median 7% above that of a method in VASP, and the static one 11%.", "electronic_dielectric_constant": 7.23, "static_dielectric_constant": 11.5, "mean_born_charges_e": {"C": -2.44, "H": -0.16, "Si": 2.54}}, "run_times": ["r²SCAN+rVV10 relaxation, perturbation theory and Allen–Feldman sums in our DFT code, 3 runs (105 to 107 atoms): 485 to 565 s each on 16 vCPUs (AMD EPYC).", "r²SCAN+rVV10 relaxation, perturbation theory with a field and Allen–Feldman sums in our DFT code, 3 runs (103 to 107 atoms): 626 to 708 s each on 16 vCPUs (AMD EPYC)."]}